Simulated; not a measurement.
{"formula": "Pd2SnTe", "space_group": "P-6m2", "property": "orbital make-up of the electronic states", "method": {"name": "r²SCAN, with Löwdin's projections of the states", "program": "our DFT code", "known_error": "In our tests on 61 crystals, our DFT code and VASP agreed within 0.05 eV on a centre and 1 point on a share nine times in ten, but another choice of orbitals often changes a share by 10 to 60% of itself, and typically moves a centre by 0.1 eV, or by 0.3 for an early metal's d and 0.7 for a metal's p."}, "notes": ["Our DFT code projects the states on free atoms' orbitals, made orthogonal by Löwdin's method, and our own script averages over energy, so counts and shares are approximate.", "A shell's centre is the mean energy of the middle 80% of its filled states, over all its element's atoms, and its marks are the means around their 10% and 90% points. Its count includes its share of the bonds, so a formally empty shell has one too.", "Energies are from the Fermi level, and states are counted down to −12 eV, or −17 for Sn 5s, Sn 5p, Te 5s and Te 5p. A shell may have gaps between its marks, so its centre is a mean and needn't be a level. Weight in a distant band can pull a mark far out, and the centre too.", "Densities of states are of both spins, and are converged to about 5%, except beside narrow peaks and in dips. Those at the Fermi level are averaged over about 0.1 eV, so beside a steep edge they take in its tail.", "The rest of the states lies in shells that aren't named, such as most elements' outer s, or in no orbital, as between the atoms. Most metals' empty p shells aren't projected on, so their neighbours' counts and shares take in part of that weight.", "These states are calculated without spin–orbit coupling, which would split Sn 5p and Te 5p."], "structure": {"cell": {"a": 4.108, "c": 5.726}, "sites": [["Pd", "2g", 0, 0, 0.2429], ["Sn", "1c", "1/3", "2/3", 0], ["Te", "1f", "2/3", "1/3", 0.5]], "relaxed_in": "r²SCAN", "starting_structure": "a calculated one, made by putting other elements into a structure from the Materials Project or the Crystallography Open Database and relaxing it with the learned potential PET-OMat"}, "values": {"filled_shells": {"Pd 4d": {"electrons_per_atom": 9.3, "centre_eV": -3.35, "lower_mark_eV": -5.1, "upper_mark_eV": -1.7}, "Sn 5s": {"electrons_per_atom": 1.5, "centre_eV": -7.63, "lower_mark_eV": -8.8, "upper_mark_eV": -2.4}, "Sn 5p": {"electrons_per_atom": 2.4, "centre_eV": -3.43, "lower_mark_eV": -6.2, "upper_mark_eV": -0.9}, "Te 5s": {"electrons_per_atom": 1.8, "centre_eV": -12.0, "lower_mark_eV": -12.8, "upper_mark_eV": -5.9}, "Te 5p": {"electrons_per_atom": 4.2, "centre_eV": -3.77, "lower_mark_eV": -6.0, "upper_mark_eV": -0.6}}, "states_at_the_fermi_level_per_eV_per_atom": 0.34, "mean_states_per_eV_per_atom_in_ranges_from_the_fermi_level": {"−1.5 to 0 eV": 0.53, "−0.3 to 0 eV": 0.35, "0 to 0.3 eV": 0.34, "0 to 1.5 eV": 0.34}, "shares_at_the_fermi_level_percent": {"Te 5p": 37, "Pd 4d": 31, "Sn 5p": 16, "Sn 5s": 8, "Te 5s": 3, "the rest": 5}, "states_at_the_fermi_level_per_eV_per_atom_of_its_element": {"Pd 4d": 0.21, "Sn 5s": 0.11, "Sn 5p": 0.22, "Te 5s": 0.042, "Te 5p": 0.5}}, "ground_state": {"method": "r²SCAN", "program": "our DFT code", "energy_above_hull_meV_per_atom": 6, "magnetic_order": "none"}, "notes_on_the_results": {"notes": ["Within 1.5 eV of the Fermi level the density of states, per eV and atom and averaged over about 0.1 eV, is highest (0.64) at −0.85 eV. Within 1.5 eV of the Fermi level it is lowest (0.27) at +1.30 eV."]}, "run_times": {"this_property": ["Our DFT code, r²SCAN single point with density of states (4 atoms, 600 k-points, 3,888-point k-mesh for the density of states): 37 s on 4 vCPUs (AMD EPYC)."]}}